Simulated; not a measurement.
{"fragment": "H", "formula": "H", "covered_by": "tmm*, 2 in the cell, or 2.1 a nm²", "abbreviations": {"tmm": "trimethylenemethane, C4H6"}, "face": "CsCl-type RuSi(110)", "about": "Part of a network of reactions for the thermal atomic layer deposition of RuSi on itself. The slab was cut from the crystal at rev-vdW-DF2's lattice (a = 2.931 Å), and is 6.3 Å thick, with its lowest 50% of atoms held and Ru and Si outermost. In rev-vdW-DF2 it had the lowest surface energy of 8 endings of 5 low-index faces that aren't polar, each in its smallest cell, at chemical potentials midway between those of the film's equilibria with its two neighbouring solids. In rev-vdW-DF2's tests of this slab with Cl, CO and an adatom, a finer k-mesh than the energies' moved an energy of adsorption by up to 0.03 eV (1.5%), a wider cell (where the site was the same) by 0.02 eV (1.1%), and more held layers by 0.04 eV (2.2%), where the percentages are of those energies' mean size. The film is taken to be this form of the crystal, though it may grow in another, or be amorphous.", "method": "Plane-wave PAW DFT in our DFT code. rev-vdW-DF2 made the structures and vibrations, from starts that learned potentials proposed, and r²SCAN+rVV10, optB88-vdW and RPBE are single points on those structures. optB88-vdW is close kin to rev-vdW-DF2, so their agreement shows little. RPBE has no dispersion, so it binds large fragments too weakly, to the slab and to each other. A star marks what is adsorbed. Energies are electronic, with no zero-point energy unless they say so. PET-MAD ran with D3 dispersion. The slab is Ru32Si32, with its lowest 32 atoms held, in a cell of 0.97 nm² by 22.5 Å, with a dipole correction. Its k-mesh is 2×2 shifted for structures and 3×3 for energies, which are extrapolated from a Gaussian smearing of 0.2 eV. Each energy had a search for lower electronic states. rev-vdW-DF2's also tested for a magnet, and the other methods have spin only where it found one. In a bond or a structure the slab's atoms are marked (s) and the layer's (l), and z is from the slab's highest atom under the layer alone. Atoms count as bonded within 1.22 times the sum of their covalent radii plus 0.1 Å, and hollows of different stacking aren't told apart. Wavenumbers are with the slab held still, so by the reduced mass the stretch of a bond to one of its atoms is too low, by up to about half where that atom is much the lighter. The layer is held still too, so the stretch of a heavy atom's bond to one of its light atoms can be several times too low. The layer's copies are spectators, and whatever the equation names is added to them. Every structure has that same count, which stay whole on the slab but are arranged anew, and its energy is taken against the layer alone, as its own search arranged it, which needn't be the lowest way. What is added can squeeze the spectators into the rest of a small cell, which can cost more than on a wide face at this coverage. Only a metal atom that is added, bare or in a complex, may bond to spectators, and not if one of its ligands is their like. Any other bond to one counts as another species, and so as another step. Whether such a layer would form, or last at a process's temperature, isn't tested here.", "the_layer_alone_in_rev-vdW-DF2": {"copies_by_their_bonds": {"C to 1 Ru (×2); C to 1 Si": 2}}, "known_errors": ["Against 9 binding energies of H, O and small molecules on Ru, Rh and Ir, derived from measurements, the mean absolute error was 0.33 eV (29% of the mean size) in rev-vdW-DF2, 0.49 (43%) in r²SCAN+rVV10, 0.33 (29%) in optB88-vdW and 0.29 (25%) in RPBE. In rev-vdW-DF2, all of them were too strong. RPBE's error is mostly that of NH₃ and two alkanes, which it binds too weakly or not at all. In rev-vdW-DF2, 7 differences between them of over 0.2 eV (0.61 on average) were 25% off, and 100% had the right sign. So rev-vdW-DF2 missed our pass mark (0.2 eV and 25%, with differences under 50% off and 85% right in sign). Trends between faces are barely tested. No measured case had a halogen, a precursor or a large ligand, or was on Mo or a compound.", "That check is of clean faces. Among spectators only two values were checked, water's binding among O on Ru and CO's barrier to burning among O on Rh (with 0.44 of a layer, against the measured 0.5), and the mean absolute error was 0.18 eV (20% of the mean size) in rev-vdW-DF2, 0.33 (37%) in r²SCAN+rVV10, 0.18 (21%) in optB88-vdW and 0.27 (30%) in RPBE. These are too few for a pass.", "A lower arrangement may exist. A fragment that is no step's reactant has seldom had such a start.", "Of 161 random states and tops on covered faces, a search twice as long from another seed found one lower by over 0.1 eV for 29 (18%), by 1.12 eV at most, and only a higher one for 25. It found one for 1 of the 2 that had none.", "In 14 random cases with no spin in the narrower cells, VASP's r²SCAN+rVV10 gave the saddles' heights over their two ends within 0.008 eV of this program's on average (1.0% of their mean size), and 0.04 eV at worst."], "search": "The learned potential PET-MAD relaxed 72 starts, and then 32 changes to the lowest. Some were set aside, as it bonded to a spectator (6 starts); a spectator broke up (2 starts). Another learned potential relaxed the lowest again. DFT relaxed 5 of the proposed structures.", "reaction": "0.5 H2(g) → H*", "its_energy_eV": {"covered": {"rev-vdW-DF2": -0.29, "r²SCAN+rVV10": -0.34, "optB88-vdW": -0.27, "RPBE": -0.16, "range": "0.18 eV, 68% of their mean size (0.07 eV without RPBE)", "signs": "agree"}, "clean": {"rev-vdW-DF2": -0.22, "r²SCAN+rVV10": -0.28, "optB88-vdW": -0.19, "RPBE": -0.09}}, "rise_from_the_clean_face_eV": {"rev-vdW-DF2": -0.07, "r²SCAN+rVV10": -0.07, "optB88-vdW": -0.08, "RPBE": -0.07, "range": "0.01 eV, of values near zero (0.01 eV without RPBE)", "signs": "agree"}, "in_rev-vdW-DF2": {"bonded": "H to 1 Ru", "bonded_on_the_clean_face": "H to 1 Ru", "bonds_to_the_slab_Å": {"H1–Ru(s)": [1.64]}, "bader_charge_e": -0.19, "work_function_eV": {"the_layer_alone": 4.26, "with_it": 4.28}, "wavenumbers_cm-1": "267 476 1828", "to_the_nearest_spectators_Å": ["H1–H(l) 3.19", "H1–H(l) 3.21"], "structure_Å": "H1 0.00 0.00 1.31; Ru(s) 0.00 -0.01 -0.33; H(l) -2.31 2.00 2.22; H(l) 2.67 -1.53 2.22"}, "run_times": ["a search for a fragment's layers with the learned potential PET-MAD (124 atoms): 1,858 s on 16 vCPUs (AMD EPYC).", "anneals by molecular dynamics, and relaxations with a learned potential, and not DFT (84 atoms): 142 s on one shared H100.", "relaxations with a learned potential, and not DFT, 2 runs (84 to 85 atoms): 1 s each on one shared H100.", "rev-vdW-DF2 relaxation of a slab in our DFT code, 10 runs (84 to 85 atoms): 51 to 235 s each on 16 vCPUs (AMD EPYC, Intel Xeon).", "rev-vdW-DF2 single point on a slab in our DFT code, with a search for lower electronic states, 4 runs (84 to 85 atoms): 29 to 270 s each on 16 vCPUs (AMD EPYC, Intel Xeon).", "a search for a fragment's poses with the learned potential PET-MAD (65 atoms): 61 s on 16 vCPUs (AMD EPYC).", "a search for a fragment's poses among spectators with the learned potential PET-MAD (85 atoms): 190 s on 16 vCPUs (AMD EPYC).", "r²SCAN+rVV10 single point on a slab in our DFT code, with a search for lower electronic states, 2 runs (84 to 85 atoms): 74 to 134 s each on 16 vCPUs (AMD EPYC, Intel Xeon).", "optB88-vdW single point on a slab in our DFT code, with a search for lower electronic states, 2 runs (84 to 85 atoms): 29 to 36 s each on 16 vCPUs (AMD EPYC).", "RPBE single point on a slab in our DFT code, with a search for lower electronic states, 2 runs (84 to 85 atoms): 23 to 78 s each on 16 vCPUs (AMD EPYC, Intel Xeon).", "rev-vdW-DF2 force constants of an adsorbate by finite differences in our DFT code (85 atoms): 94 s on 16 vCPUs (AMD EPYC)."]}